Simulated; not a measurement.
{"material": "amorphous SiO₂/largely crystalline HfO₂ with an oxide layer of 75% Ga and 25% Sm", "family": "dipole layers between amorphous silica and largely crystalline hafnia", "design": {"dopant": "Ga", "codopant": "Sm", "share": 25}, "added_cations_1e14_per_cm2": {"Ga": 5.44, "Sm": 1.81}, "method": "Learned potentials made this structure. NEP89 quenched the two films, and PET-MAD relaxed them, and then, with every mass set to 25 u, melted the middle of the stack at 5000 K, held it at 3200 K for 4.5 ps, cooled it to 1400 K in 9 ps and then to 100 K, and relaxed it. r²SCAN in our DFT code at 500 eV (PAW, Γ point, dipole correction) then relaxed it for up to 12 steps, towards 0.12 eV/Å. Atoms tagged 0 stayed where the potentials put them, and those tagged 2 moved as one body. The undoped stacks' and crystalline oxides' values were calculated beforehand in our DFT code, with the same PAW files. A threshold shift is the vacuum step of a blank, which is the same stack with a layer of HfO₂, less this stack's. The learned potential is poor for open 4f shells, so it melted Y in place of Sm, and only the DFT relaxation tells the two apart. There Sm is trivalent, with its 4f electrons held in the core, so their levels are left out of the gap.", "check_against_measurements": "This method missed its check: for six elements, differences between mean shifts were 0.32 V off, where 0.25 was allowed and predicting no change gives 0.44. That supports a large change's direction, and not its size. The other quantities are unchecked. No measured shift was compared for Ga. No measured shift was compared for Sm.", "limits": "There is no silicon channel, gate metal or fixed charge, and the layer was put at the interface by hand. The potentials have no explicit long-range electrostatics. PET-MAD's energies favour large dipoles more than r²SCAN's do, so it probably exaggerates differences between layers. The slab's free faces can set its gap. The melt's height is fixed by an assumed volume for each oxide, which the added thickness mostly repeats.", "note": "This is one small glass. Its step scatters from glass to glass by 0.6 to 1.2 V, depending on the layer, so only the mean of many is a prediction. A state's shares are as our DFT code divides it among the atoms, and another division would give other shares.", "caution": "Some of these results are doubtful; see the notes after them.", "zero_of_the_shifts": "The blank only adds HfO₂ to HfO₂, which should shift nothing, yet its vacuum step lies 0.26 ± 0.05 V from that of the stack with no layer, for an unknown cause. So the zero of these shifts is unsure by about that much, and those from the blank were mostly more negative than the measured ones. This layer's mean shift is negative from the blank and positive from the stack with no layer, so the calculation doesn't show which way it moves a threshold.", "threshold_shift_of_all_cells_V": {"mean": -0.118, "standard_error": 0.086, "cells": 127, "mean_from_the_stack_with_no_layer": 0.145}, "r2SCAN": {"vacuum_step_hafnia_less_silica_eV": -2.157, "slab_gap_eV": 3.774, "highest_filled_state_shares": {"O": 0.93, "Si": 0.02, "Hf": 0.01, "Ga": 0.02, "Sm": 0.02}, "lowest_empty_state_shares": {"O": 0.41, "Si": 0.01, "Hf": 0.57, "Ga": 0.01, "Sm": 0.0}, "threshold_shift_V": 0.262, "largest_force_left_eV_per_angstrom": 0.091, "dopants": {"Ga": {"effective_coordination_number": 4.04, "oxygen_bond_angstrom": 1.876, "share_of_its_oxygens_on_Si": 0.65, "share_of_its_oxygens_on_Hf": 0.25}, "Sm": {"effective_coordination_number": 6.05, "oxygen_bond_angstrom": 2.336, "share_of_its_oxygens_on_Si": 0.79, "share_of_its_oxygens_on_Hf": 0.29}}, "Si_O_Si_bridges": 36, "oxygens_on_one_Si": 24, "O_O_bonds": 0}, "structure_from_the_learned_potentials": {"cell_angstrom": [10.5, 10.5, 29.0], "elements": "O O O O Si Si O Si Si Si Si O O Si O O O O Si O O O Si O O O Si Si O Si Si Si Si O O O O Si O O O Si O Si O O O O Si O O O O O O Si Si O Si O O O O O Si O O O O Si O O Hf O O O O O O O O O O O O O O Hf O Hf O Hf O O Hf O O O O O Hf Hf O Hf O O O O O Hf O Hf Hf Hf O Hf O Hf O Hf O O O O O O Hf Hf Hf O Hf O O O Hf Hf Hf O O O O Hf Hf O Ga O Ga Ga O O O O Sm O O O O Ga Ga Ga Sm O O O", "tags": "11100110101111110100100100100100010101110111101110000011010011101010010111211112112221122211221212112121222222211222121212121112221211212112111211111111111111111111", "positions_angstrom": [[1.785, 2.966, 10.069], [1.525, 4.386, 14.065], [4.506, 3.205, 15.074], [1.158, 9.436, 7.381], [10.282, 9.322, 8.188], [7.034, 6.151, 12.53], [5.927, 0.08, 13.094], [3.871, 9.848, 6.696], [2.349, 4.911, 12.804], [7.702, 5.45, 6.647], [3.7, 0.264, 9.588], [3.918, 6.891, 10.844], [1.537, 5.161, 11.42], [8.942, 7.052, 16.052], [8.359, 0.5, 14.035], [1.194, 1.8, 12.392], [6.388, 6.367, 6.448], [10.253, 1.334, 10.209], [8.786, 3.986, 9.04], [4.925, 8.612, 6.526], [10.23, 4.562, 9.516], [4.45, 1.598, 9.017], [5.206, 7.167, 7.209], [4.638, 10.23, 18.068], [5.641, 7.363, 8.774], [8.546, 9.056, 5.608], [3.341, 7.566, 12.193], [4.771, 2.083, 7.504], [7.656, 3.997, 5.913], [1.281, 4.48, 9.956], [1.164, 9.407, 5.77], [3.706, 4.853, 8.104], [9.131, 0.048, 6.011], [4.803, 4.952, 9.307], [3.899, 6.18, 7.168], [7.924, 3.525, 10.314], [9.299, 10.493, 7.64], [7.98, 3.552, 11.925], [3.522, 3.772, 12.654], [5.885, 5.5, 13.486], [9.624, 7.906, 7.727], [9.562, 10.453, 10.789], [2.006, 8.424, 12.016], [6.186, 9.775, 17.583], [4.579, 10.156, 10.811], [0.422, 7.996, 5.362], [2.256, 0.499, 10.304], [6.455, 6.148, 10.993], [5.235, 6.367, 10.005], [3.931, 3.467, 7.272], [6.352, 2.299, 7.372], [4.395, 0.877, 6.461], [0.125, 0.099, 5.304], [2.744, 9.601, 5.511], [7.046, 0.417, 18.487], [1.222, 1.664, 10.768], [9.46, 7.758, 6.091], [7.985, 0.134, 11.0], [7.792, 2.586, 6.718], [8.871, 6.288, 5.871], [8.241, 5.022, 12.483], [6.534, 2.861, 12.49], [7.542, 7.576, 12.925], [8.246, 1.367, 5.728], [4.563, 10.065, 12.444], [8.867, 2.793, 7.929], [2.916, 6.395, 13.318], [2.251, 5.004, 8.803], [7.91, 5.144, 8.253], [3.925, 3.493, 16.55], [3.472, 9.816, 8.283], [10.17, 9.316, 9.788], [2.155, 2.065, 18.293], [1.97, 8.591, 16.083], [1.568, 9.388, 23.693], [4.205, 4.877, 17.378], [1.961, 0.401, 17.32], [7.333, 7.124, 15.791], [5.718, 5.735, 19.376], [6.81, 5.889, 23.696], [9.849, 10.448, 17.407], [3.706, 7.462, 18.049], [1.882, 7.637, 21.876], [9.626, 9.392, 23.644], [9.622, 5.896, 23.651], [0.492, 5.855, 19.788], [0.455, 1.857, 19.358], [5.663, 0.64, 23.265], [4.413, 4.147, 21.683], [8.255, 5.893, 22.174], [8.438, 5.791, 20.015], [4.918, 7.846, 19.739], [4.412, 0.64, 21.678], [7.138, 4.142, 21.88], [0.32, 4.325, 15.837], [7.137, 0.641, 21.88], [3.318, 5.937, 20.076], [4.368, 5.9, 23.641], [10.077, 4.055, 17.728], [3.23, 9.27, 20.017], [5.666, 4.141, 23.268], [5.242, 0.81, 19.752], [7.136, 7.641, 21.883], [4.221, 4.104, 19.486], [1.886, 0.64, 21.876], [9.665, 0.641, 21.69], [9.624, 2.391, 23.645], [6.811, 9.391, 23.696], [1.883, 4.143, 21.871], [3.0, 9.389, 22.16], [4.369, 9.392, 23.633], [9.136, 0.609, 19.05], [2.643, 9.215, 18.06], [0.42, 0.639, 23.271], [9.664, 4.143, 21.691], [5.662, 7.64, 23.269], [2.292, 3.118, 16.395], [0.421, 4.14, 23.272], [9.195, 7.115, 17.65], [0.418, 7.638, 23.274], [5.851, 9.489, 20.323], [1.567, 5.886, 23.694], [8.906, 9.337, 19.943], [1.567, 2.393, 23.687], [2.057, 4.062, 18.915], [3.363, 2.127, 20.019], [7.283, 4.356, 19.127], [3.003, 5.891, 22.163], [8.253, 9.391, 22.172], [4.37, 2.392, 23.632], [10.425, 3.86, 19.643], [6.811, 2.391, 23.692], [6.338, 9.9, 16.05], [4.55, 6.881, 15.55], [8.255, 2.391, 22.171], [9.71, 7.469, 19.487], [3.002, 2.392, 22.158], [6.268, 8.172, 18.086], [8.567, 2.712, 19.795], [9.665, 7.638, 21.69], [9.58, 5.746, 15.364], [2.021, 6.158, 18.505], [5.821, 6.422, 16.958], [4.412, 7.639, 21.68], [7.405, 1.021, 12.511], [0.035, 2.55, 14.981], [2.787, 7.022, 15.511], [5.215, 3.86, 13.419], [3.257, 0.303, 13.108], [1.725, 5.84, 16.493], [5.897, 2.91, 19.697], [4.494, 8.484, 12.868], [2.308, 2.177, 14.226], [10.256, 10.187, 12.245], [0.896, 0.139, 14.504], [1.093, 8.049, 18.718], [4.226, 2.458, 17.771], [0.308, 9.655, 15.992], [1.514, 9.965, 12.814], [9.952, 1.336, 13.692], [7.379, 9.077, 14.392], [9.495, 8.458, 15.379], [6.987, 4.762, 17.28], [8.977, 2.416, 12.442]]}, "structure_after_r2SCAN": {"cell_angstrom": [10.5, 10.5, 29.0], "elements": "O O O O Si Si O Si Si Si Si O O Si O O O O Si O O O Si O O O Si Si O Si Si Si Si O O O O Si O O O Si O Si O O O O Si O O O O O O Si Si O Si O O O O O Si O O O O Si O O Hf O O O O O O O O O O O O O O Hf O Hf O Hf O O Hf O O O O O Hf Hf O Hf O O O O O Hf O Hf Hf Hf O Hf O Hf O Hf O O O O O O Hf Hf Hf O Hf O O O Hf Hf Hf O O O O Hf Hf O Ga O Ga Ga O O O O Sm O O O O Ga Ga Ga Sm O O O", "tags": "11100110101111110100100100100100010101110111101110000011010011101010010111211112112221122211221212112121222222211222121212121112221211212112111211111111111111111111", "positions_angstrom": [[1.86, 2.932, 10.078], [1.824, 4.213, 14.094], [4.883, 3.195, 14.969], [1.158, 9.436, 7.381], [10.282, 9.322, 8.188], [7.234, 6.156, 12.302], [6.148, -0.004, 13.064], [3.871, 9.848, 6.696], [2.529, 4.778, 12.78], [7.702, 5.45, 6.647], [3.806, 0.218, 9.591], [4.082, 6.707, 10.88], [1.629, 5.071, 11.462], [9.47, 6.826, 15.989], [8.631, 0.611, 14.067], [1.354, 1.73, 12.429], [6.388, 6.367, 6.448], [10.395, 1.262, 10.249], [8.786, 3.986, 9.04], [4.925, 8.612, 6.526], [10.257, 4.515, 9.542], [4.45, 1.598, 9.017], [5.206, 7.167, 7.209], [5.397, 10.006, 18.1], [5.641, 7.363, 8.774], [8.546, 9.056, 5.608], [3.535, 7.454, 12.183], [4.771, 2.083, 7.504], [7.656, 3.997, 5.913], [1.316, 4.438, 9.97], [1.164, 9.407, 5.77], [3.706, 4.853, 8.104], [9.131, 0.048, 6.011], [4.865, 4.894, 9.244], [3.899, 6.18, 7.168], [7.994, 3.465, 10.329], [9.299, 10.493, 7.64], [8.218, 3.548, 11.925], [3.756, 3.72, 12.553], [6.046, 5.559, 13.234], [9.624, 7.906, 7.727], [9.697, 10.396, 10.834], [2.191, 8.28, 11.98], [6.886, 9.495, 17.503], [4.774, 10.06, 10.725], [0.422, 7.996, 5.362], [2.4, 0.444, 10.388], [6.682, 6.051, 10.773], [5.356, 6.278, 9.942], [3.931, 3.467, 7.272], [6.352, 2.299, 7.372], [4.395, 0.877, 6.461], [0.125, 0.099, 5.304], [2.744, 9.601, 5.511], [7.848, 0.054, 18.402], [1.356, 1.617, 10.795], [9.46, 7.758, 6.091], [8.146, 0.133, 11.107], [7.792, 2.586, 6.718], [8.871, 6.288, 5.871], [8.451, 5.052, 12.399], [6.8, 2.846, 12.552], [7.739, 7.601, 12.608], [8.246, 1.367, 5.728], [4.827, 9.946, 12.362], [8.867, 2.793, 7.929], [3.106, 6.281, 13.335], [2.251, 5.004, 8.803], [7.91, 5.144, 8.253], [4.406, 3.352, 16.489], [3.472, 9.816, 8.283], [10.218, 9.272, 9.788], [2.956, 1.716, 18.296], [2.568, 8.296, 16.009], [2.416, 8.988, 23.621], [4.66, 4.7, 17.392], [2.786, 0.084, 17.278], [7.881, 6.923, 15.654], [6.546, 5.384, 19.221], [7.659, 5.489, 23.624], [10.617, 10.07, 17.41], [4.495, 7.172, 17.953], [2.731, 7.237, 21.805], [10.474, 8.992, 23.572], [10.47, 5.497, 23.579], [1.25, 5.506, 19.668], [1.2, 1.526, 19.241], [6.511, 0.24, 23.193], [5.261, 3.747, 21.611], [9.103, 5.493, 22.102], [9.238, 5.376, 19.934], [5.716, 7.5, 19.663], [5.261, 0.24, 21.606], [7.987, 3.742, 21.808], [0.744, 4.091, 15.921], [7.986, 0.241, 21.808], [4.14, 5.568, 20.008], [5.217, 5.5, 23.57], [10.283, 3.806, 17.818], [4.005, 8.834, 19.952], [6.515, 3.741, 23.196], [6.138, 0.476, 19.729], [7.985, 7.242, 21.811], [5.111, 3.774, 19.382], [2.734, 0.24, 21.804], [10.513, 0.241, 21.618], [10.473, 1.991, 23.573], [7.66, 8.992, 23.624], [2.732, 3.744, 21.799], [3.849, 8.989, 22.088], [5.218, 8.992, 23.561], [9.915, 0.253, 19.048], [3.359, 8.857, 17.997], [1.268, 0.239, 23.199], [10.512, 3.744, 21.619], [6.511, 7.241, 23.197], [2.802, 2.859, 16.44], [1.269, 3.74, 23.2], [9.768, 6.863, 17.582], [1.266, 7.238, 23.203], [6.667, 9.11, 20.267], [2.415, 5.486, 23.622], [9.688, 8.959, 19.92], [2.416, 1.993, 23.616], [2.692, 3.696, 18.89], [4.254, 1.773, 19.939], [8.173, 4.03, 18.77], [3.852, 5.491, 22.091], [9.101, 8.991, 22.1], [5.218, 1.992, 23.56], [11.14, 3.524, 19.607], [7.66, 1.991, 23.62], [6.873, 9.644, 15.964], [4.992, 6.484, 15.459], [9.103, 1.991, 22.099], [10.468, 7.104, 19.391], [3.85, 1.993, 22.086], [6.962, 7.894, 17.962], [9.339, 2.252, 19.835], [10.514, 7.238, 21.618], [10.053, 5.478, 15.332], [2.831, 5.78, 18.441], [6.355, 6.185, 16.807], [5.26, 7.24, 21.608], [7.581, 1.051, 12.597], [0.438, 2.339, 15.077], [3.225, 6.699, 15.338], [5.443, 3.9, 13.311], [3.497, 0.172, 12.975], [2.229, 5.551, 16.478], [6.775, 2.614, 19.464], [4.701, 8.374, 12.809], [2.709, 1.954, 14.237], [10.439, 10.076, 12.265], [1.28, -0.063, 14.466], [1.84, 7.686, 18.647], [4.924, 2.321, 17.625], [0.944, 9.34, 15.918], [1.734, 9.843, 12.73], [10.241, 1.365, 13.656], [8.009, 8.952, 14.24], [10.088, 8.185, 15.289], [7.48, 4.486, 17.018], [9.281, 2.499, 12.45]]}, "notes_on_the_results": {"known_limit": "Where our DFT code holds a lanthanide's 4f shell in the core, it uses pslibrary's PAW files with an added f projector. That projector was set by agreement with VASP, so a repeat in VASP isn't wholly independent. "}, "run_times": ["melt and quench of 2 cells with the learned potential PET-MAD, 64 runs (164 atoms): 2,119 to 5,181 s each on 4 vCPUs (AMD EPYC, Intel Xeon).", "r²SCAN relaxation in our DFT code, 128 runs (164 atoms): 123 to 855 s each on 16 vCPUs (AMD EPYC, Intel Xeon).", "HSE06 single point in our DFT code, 4 runs (164 atoms): 440 to 937 s each on 16 vCPUs (AMD EPYC, Intel Xeon)."]}